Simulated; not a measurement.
{"formula": "Ba3La4O9", "space_group": "R3", "property": "Seebeck coefficient against doping and temperature", "of": {"carriers": "electrons"}, "method": {"name": "Boltzmann equation at a constant relaxation time, on HSE06's bands with spin–orbit coupling, as our own script fitted them to its levels and r²SCAN's", "program": "The DFT code and BoltzTraP2 26.3.1", "known_error": "In our only tests with gaps over 1 eV in r²SCAN, on three oxides and TiCoSb, whose gaps reach 2.2 eV, it fell short of all 14 measured coefficients, typically by a third. Our checks add no k-points between the lines that a note describes, so a value can occasionally be off by several times what they show, above all where many bands cross near an edge, as in a supercell."}, "notes": ["Each mass is that of one parabolic band with as many electrons and the same conductivity or Seebeck coefficient. The Seebeck mass is null where no such band was found.", "The values without an axis are for grains of all orientations side by side.", "While one sign of carrier conducts, the coefficient depends on how the relaxation time changes with energy, and not on its length. The second set of values has scattering in proportion to the density of states, which in doped crystals missed measurements by more, nearly always falling short, and sometimes had the wrong sign.", "The highest power factor is sought among the dopings of 10¹⁷ to 10²¹ per cm³ that give the coefficient the carriers' own sign, and leave the Fermi level within 0.5 eV of the gap.", "Doping only moves the Fermi level in the static crystal's bands, which is crude at 10²¹ per cm³. Phonon drag and polarons are left out, and whether the crystal can be so doped or so heated isn't calculated.", "The remaining notes are on the crystal's structure and ground state.", "The gap in r²SCAN is typically 20 to 30% too narrow, by our tests."], "structure": {"cell": {"a": 6.364, "c": 27.08}, "sites": [["Ba", "3a", 0, 0, 0], ["Ba", "3a", 0, 0, 0.1722], ["Ba", "3a", 0, 0, 0.5729], ["La", "3a", 0, 0, 0.305], ["La", "3a", 0, 0, 0.4324], ["La", "3a", 0, 0, 0.7401], ["La", "3a", 0, 0, 0.8691], ["O", "9b", 0.0183, 0.6154, 0.0333], ["O", "9b", 0.0732, 0.3376, 0.92], ["O", "9b", 0.0776, 0.7357, 0.4791]], "relaxed_in": "r²SCAN", "starting_structure": "a calculated one from the Alexandria database"}, "values": {"net_doping_per_cm3": [1e+18, 1e+19, 1e+20, 1e+21], "seebeck_coefficient_microvolt_per_K": {"300 K": [-417, -225, -76, 8], "600 K": [-508, -312, -134, -2], "900 K": [-562, -365, -178, -20]}, "seebeck_coefficient_with_scattering_by_density_of_states_microvolt_per_K": {"300 K": [-368, -178, -40, 60], "600 K": [-452, -257, -82, 56], "900 K": [-506, -309, -122, 37]}, "seebeck_coefficient_by_axis_microvolt_per_K": {"a": {"300 K": [-417, -225, -77, 4], "600 K": [-509, -313, -135, -5], "900 K": [-564, -366, -179, -22]}, "c": {"300 K": [-416, -225, -75, 15], "600 K": [-507, -311, -133, 3], "900 K": [-560, -363, -175, -15]}}, "conductivity_over_relaxation_time_1e18_per_ohm_m_s": {"300 K": [0.048, 0.47, 4.2, 16], "600 K": [0.042, 0.42, 3.7, 14], "900 K": [0.033, 0.33, 2.9, 11]}, "conductivity_over_relaxation_time_by_axis_1e18_per_ohm_m_s": {"a": {"300 K": [0.045, 0.45, 4.0, 15], "600 K": [0.04, 0.4, 3.5, 13], "900 K": [0.032, 0.31, 2.8, 11]}, "c": {"300 K": [0.054, 0.53, 4.7, 16], "600 K": [0.047, 0.47, 4.1, 14], "900 K": [0.037, 0.36, 3.2, 12]}}, "fermi_level_above_the_conduction_band_bottom_eV": {"300 K": [-0.06, 0.01, 0.13, 0.41], "600 K": [-0.18, -0.06, 0.1, 0.37], "900 K": [-0.33, -0.15, 0.05, 0.33]}, "conductivity_mass_in_electron_masses": {"300 K": [0.59, 0.59, 0.67, 1.8], "600 K": [0.66, 0.67, 0.75, 2.1], "900 K": [0.84, 0.85, 0.97, 2.5]}, "seebeck_mass_in_electron_masses": {"300 K": [0.55, 0.55, 0.57, null], "600 K": [0.56, 0.56, 0.56, null], "900 K": [0.57, 0.57, 0.57, 0.22]}, "highest_power_factor_over_relaxation_time_1e10_W_per_m_K2_s": {"300 K": 2.9, "600 K": 6.9, "900 K": 9.2}, "doping_at_that_power_factor_per_cm3": {"300 K": 3e+19, "600 K": 7e+19, "900 K": 1e+20}, "seebeck_coefficient_at_that_power_factor_microvolt_per_K": {"300 K": -138, "600 K": -156, "900 K": -175}, "gap_of_these_bands_eV": 4.32}, "ground_state": {"method": "r²SCAN", "program": "dft", "energy_above_hull_meV_per_atom": 55, "magnetic_order": "none"}, "notes_on_the_results": {"notes": ["The bands are r²SCAN's, corrected by a fit to HSE06's own levels at 34 k-points. Near the edges the fit misses a point that is left out of it by about 4 meV, on average.", "The bands have a gap of 4.32 eV, against a gap of 3.29 eV in r²SCAN with spin–orbit coupling. HSE06 places f bands only roughly, so these results would be unreliable if the narrow f bands of La lay near a band edge, which this calculation doesn't tell.", "Within 0.3 eV of their bottom, the conduction bands have minima at Γ (one valley).", "The sums count the calculated bands' states within 1.2 eV of the band edges, with BoltzTraP2's limit on the Fermi function's argument (fd._FD_XMAX) set to 60. For the second set, our script finds the mean squared velocity at each energy in bins of 0.005 meV, on up to eight randomly shifted k-meshes.", "BoltzTraP2 interpolated the bands from 233 k-points that symmetry leaves distinct, and misses further points near the edges by about 1 meV. The crystal's lattice planes lie up to 9.0 Å apart, so each k-point near a band edge was put on a line of 16 across the zone, at right angles to those planes. As a check, the sums were repeated with lines of half as many, and with a Fourier series that is smoother from one line to the next, each time with other random shifts. That changes the given tables of Seebeck coefficients and conductivities by 1% or less, with a coefficient's size taken as at least 86 μV/K and at most 500."]}, "run_times": {"this_property": ["r²SCAN+SOC single point with band energies, 5 runs (16 atoms, 32 k-points): from 14 s (bands at 3 k-points) to 42 s (bands at 45 k-points) on 16 vCPUs (AMD EPYC), summing to 2.1 min.", "Gaussian-process model of a hybrid's correction to the bands, 3 runs: 1 to 2 s each on 4 vCPUs (Intel Xeon), summing to 4 s.", "HSE06+SOC single point with band energies, 2 runs (16 atoms, 16 k-points, light settings): 6.8 min (bands at 12 k-points) and 7.5 min (bands at 18 k-points) on 16 vCPUs (AMD EPYC).", "r²SCAN+SOC single point with band energies, 2 runs (16 atoms, 32 k-points, bands at 90 k-points): 1.7 to 2.0 min each on 16 vCPUs (Intel Xeon).", "BoltzTraP2, band interpolation and Boltzmann transport, 3 runs (16 atoms, 38 bands): from 28 s (233 irreducible k-points) to 53 s (129 irreducible k-points) on 4 vCPUs (AMD EPYC), summing to 2.1 min.", "BoltzTraP2, band interpolation and search for valleys (16 atoms, 38 bands, 59 irreducible k-points): 4 s on 4 vCPUs (AMD EPYC).", "Together these used 5.5 vCPU-hours."]}}